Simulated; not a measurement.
{"formula": "Zr6FeSb2", "space_group": "P-62m", "property": "pair of antisites", "of": {"defect": "Fe and Sb on each other's sites", "charge": 0}, "method": {"name": "r²SCAN supercell, relaxed in a fixed cell", "program": "dft", "known_error": "It wasn't checked against measurement; in our tests larger cells changed it by up to 0.52 eV, and may change it by more where the two atoms aren't neighbours or leave their sites."}, "notes": ["Two nearby atoms of unlike elements, from among Fe, Sb and Zr, were exchanged in an antiferromagnetic supercell of 72 atoms that repeats every 10.7 Å, and all atoms were relaxed in the fixed cell.", "An element's sites are numbered in the order in which the structure lists them.", "The values leave out spin–orbit coupling.", "The remaining notes are on the crystal's structure and ground state.", "r²SCAN can give a metal moments that are too large, or that the real one lacks, and can choose the wrong order."], "structure": {"cell": {"a": 7.773, "c": 3.699}, "sites": [["Zr", "3f", 0.4039, 0, 0], ["Zr", "3g", 0.7605, 0, 0.5], ["Fe", "1a", 0, 0, 0], ["Sb", "2d", "1/3", "2/3", 0.5]], "relaxed_in": "r²SCAN", "starting_structure": "a calculated one from the Materials Project"}, "values": {"energy_to_exchange_two_nearby_atoms_eV": 1.26}, "ground_state": {"method": "r²SCAN", "program": "dft", "energy_above_hull_meV_per_atom": 0, "magnetic_order": "antiferromagnetic"}, "notes_on_the_results": {"notes": ["The cheapest pair is Fe–Sb (4.85 Å), whose exchange takes 1.26 eV.", "The mean distance to the atoms that were nearest to each site goes from 2.62 to 2.86 Å with Sb on Fe's site (6 Zr) and from 3.01 to 2.95 Å with Fe on Sb's site (9 Zr).", "The exchanged atoms' moments: Fe −3.1 μB, against −2.0 on its own site. Each is counted in a sphere whose size follows the atom's shortest bond, so part of a change can come from that. It has a net moment of 2.44 μB.", "A learned potential (PET-OMat) gave DFT its first guesses, and found no other low minimum by pushing the atoms around this pair, leaving aside any in which it goes back. Also relaxed: Fe–Zr2 (2.62 Å), 0.62 eV higher; another Fe–Zr2 (2.62 Å), 0.65 eV higher; Sb–Zr2 (3.02 Å), 1.61 eV higher; another Sb–Zr2 (3.02 Å), 1.61 eV higher. That comparison is only on the relaxation's coarser k-points. Further pairs were relaxed only with that potential, which puts Fe–Zr1 (3.14 Å), Sb–Zr1 (3.00 Å), another Fe–Zr1 (3.14 Å) and another Sb–Zr1 (3.00 Å) higher, though it can misrank them."]}, "run_times": {"this_property": ["The learned potential PET-OMat, relaxations of a supercell with an antisite pair (72 atoms, 9 defect positions): 63 s on 16 vCPUs (AMD EPYC).", "r²SCAN relaxation in a fixed cell, 6 runs (72 atoms, 16 k-points, spin-polarised): from 4.3 min (6 steps) to 9.4 min (5 steps) on 16 vCPUs, summing to 37 min.", "r²SCAN single point, 13 runs (spin-polarised): from 19 s (18 atoms, 64 k-points) to 4.6 min (72 atoms, 16 k-points) on 16 vCPUs (AMD EPYC), summing to 36 min.", "r²SCAN single point (72 atoms, 108 k-points, spin-polarised): 9.8 min on 32 vCPUs (AMD EPYC).", "Together these used 25 vCPU-hours.", "Its runs, timed or not, include those on the perfect crystal."]}}